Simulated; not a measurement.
{"formula": "In3AlAs4", "space_group": "P-43m", "property": "point defect", "of": {"defect": "O on As's site"}, "method": {"name": "HSE06 supercell at one k-point, with the atoms relaxed from where r²SCAN+rVV10 left them after a search in PBEsol, and corrected for its size, with r²SCAN+rVV10's changes of energy in a larger supercell of 96 atoms", "program": "VASP 6.6.1, with our DFT code for the band gap and the permittivities, our DFT code for the step to the valence-band top, and pydefect 0.10.1 for the correction", "known_error": "Twenty donors' levels were 0.13 eV from measured ones on average, but the eight deeper than 0.1 eV were 0.3 off and the worst 1.2; those tests had no larger supercell and no relaxation in the hybrid. Any check of this hybrid's levels against measurement, here or in the notes, used r²SCAN's step from the supercell's highest filled level to the valence-band top. None was repeated with the hybrid's own step, which is used here. That step is calculated in our DFT code, and is taken to be the same in VASP."}, "notes": ["Charges from +1 to −3 were calculated, in a supercell of 48 atoms whose images lie 10.3 Å apart. There, at one mean-value k-point, away from Γ, VASP relaxed 18 defect structures with PBEsol, and then, with r²SCAN+rVV10, the best at each charge that the defect held. A relaxation stops, often at its first step in the second functional, once it is predicted to gain under 4 meV more in the first or 8 meV in the second, and that gain is counted. One that runs out of steps may have up to 50 meV left. The size correction (after Kumagai and Oba) uses a static permittivity of 13.6.", "Only the nearest neighbours are listed, so longer bonds may be left out."], "caution": "The crystal's structure or ground state is in some doubt; see the notes after the results.", "structure": {"cell": {"a": 5.972}, "sites": [["In", "3c", 0, 0.5, 0.5], ["Al", "1a", 0, 0, 0], ["As", "4e", 0.2391, 0.2391, 0.2391]], "relaxed_in": "r²SCAN+rVV10", "starting_structure": "an ordered model of a disordered alloy, made by putting other elements into a structure from the Materials Project or the Crystallography Open Database and relaxing it with the learned potential PET-OMat"}, "values": {"host_band_gap_eV": 1.03, "stable_charges": [1, -1], "further_charges_may_be_stable": true, "transition_levels": [{"charges": "+1/-1", "above_valence_band_eV": 0.81, "below_conduction_band_eV": 0.22}]}, "ground_state": {"method": "r²SCAN+rVV10", "program": "our DFT code", "energy_above_hull_meV_per_atom": 8, "magnetic_order": "none"}, "notes_on_the_results": {"notes": ["VASP then relaxed the perfect cell and five of the defect's structures in HSE06, on the same lattice but without dispersion forces. The perfect cell's atoms hardly moved. The valence-band top is the perfect cell's highest level, moved by HSE06's own step from its k-point to the true top, and the gap of 1.0 eV is HSE06's by our DFT code. The step from the perfect cell's highest filled level to the valence-band top is 0.51 eV, by two HSE06 runs in our DFT code on r²SCAN+rVV10's structures: the perfect supercell at its one k-point, and the crystal's own cell on a k-mesh. Having only one k-point shifts that level, usually downwards through the exact exchange, and counting the step from it cancels that error.", "With r²SCAN+rVV10, VASP also relaxed the states that are stable or nearly so in a larger supercell, of 96 atoms whose images lie 14.6 Å apart, and corrected them likewise. That changed their energies by +0.02 eV at +1, −0.09 eV at 0 and −0.06 eV at −1. HSE06 wasn't run in that cell, and its energies at those charges are given the same changes.", "As the Fermi level rises through the gap, the defect's charge goes from +1 to −1. (+1/−1) lies 0.81 eV above the valence-band top and 0.22 eV below the conduction-band bottom. It takes more than one electron at once, but there the charge 0 lies 0.10 eV higher, so near that a negative U isn't shown.", "Counting from the valence-band top, the study from r²SCAN+rVV10's energies, in the same gap, has (+1/−1) at 0.75 eV.", "At a charge of +1, it has 1 Al at 1.87 Å and 3 In at 2.47 Å, where As had 1 Al at 2.47 Å and 3 In at 2.63 Å. At a charge of −1, it has 1 Al at 1.74 Å and 2 In at 2.11 to 2.71 Å, where As had 1 Al at 2.47 Å and 3 In at 2.63 Å, and lies 0.9 Å off the site, and 2 In atoms have moved 0.6 to 0.7 Å towards the defect's site.", "The defect's own relaxation in HSE06 gained 0.02 eV at +1, 0.01 eV at 0, 0.05 eV at −1, 0.01 eV at −2 and 0.01 eV at −3.", "The following capture's numbers are only for information, and aren't settled, since one of its two states isn't counted as stable. At a charge of −1 the defect can capture a hole from the valence-band top, which frees 0.72 eV. The atoms then move, by 8.5 amu^½ Å in mass-weighted distance, and give 0.47 eV to phonons, so the emission peaks at 0.25 eV. Of that relaxation, 0.03 eV is the correction for the cell's size, mostly for the ions' polarisation beyond it. The motion and its forces are only those within the cell. By the forces that set off that motion, the phonons' mean energy is 21 meV, and so the Huang–Rhys factor is 23. That makes the band 0.23 eV wide at half its height in the cold, and 0.38 eV at 300 K. The two states' parabolas cross 0.03 eV up, which is the classical barrier to capture without light. Any error in HSE06's gap passes into these energies. This capture is at the level (0/−1), 0.72 eV above the valence-band top and 0.32 eV below the conduction-band bottom. That isn't among the levels above, since the state at a charge of 0 misses being stable by 0.10 eV where it comes nearest. In that state, with one unpaired electron and 46% of the atoms' spin on two In and one O, it has 1 Al at 1.84 Å and 3 In at 2.33 to 2.51 Å, where As had 1 Al at 2.47 Å and 3 In at 2.63 Å, and lies 0.3 Å off the site.", "The remaining notes are on the crystal's structure and ground state.", "At its size, the gap in r²SCAN+rVV10 is typically 20 to 40% too narrow, by our tests, and can be under half the real one."]}, "run_times": {"this_property": ["Our DFT code, r²SCAN single point, 2 runs (8 atoms): 5 s (54 k-points) and 7 s (256 k-points) on 4 vCPUs (AMD EPYC).", "Our DFT code, r²SCAN single point with band energies, 3 runs (8 atoms): from 3 s (5×5×5 k-mesh, bands at 4 k-points) to 12 s (108 k-points, bands at 51 k-points) on 4 vCPUs (AMD EPYC), summing to 20 s.", "Our DFT code, HSE06 single point (8 atoms, 5×5×5 k-mesh): 27 s on 16 vCPUs (AMD EPYC).", "Our DFT code, r²SCAN DFPT Γ-point phonons, permittivity and Born charges with their ground state (8 atoms, 256 k-points, 256-point k-mesh for the density and further k-points of its own for the field's response): 51 s on 16 vCPUs (AMD EPYC).", "pydefect, finite-size charge corrections, 26 runs: 1 to 3 s each on 4 vCPUs (AMD EPYC), summing to 52 s.", "Our DFT code, HSE06 single point of the perfect supercell for the step to the valence-band top (48 atoms, 1 k-point): 29 s on 16 vCPUs (Intel Xeon).", "Our DFT code, HSE06 single point with band edges for the step to the valence-band top (8 atoms, 125 k-points): 13 s on 16 vCPUs (Intel Xeon).", "Its runs, timed or not, include those on the perfect crystal, and the semilocal search for the defect's structures."]}}